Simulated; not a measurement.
{"subject": "Segregation of Ni in place of Rh to the Σ3 (112)[1-10] symmetric tilt boundary of RhAl (CsCl type)", "series": ["Guests in place of Rh at the Σ3 (112)[1-10] symmetric tilt boundary of RhAl (CsCl type), in which the guest changes", "Ni in place of Rh at the grain boundaries of RhAl (CsCl type), in which the boundary changes"], "method": "Plane-wave PAW r²SCAN, at a cutoff of 480 eV, with no spin–orbit coupling, zero-point energy or entropy. The periodic cell has 192 sites and one guest for every 0.87 nm² of the boundary, 9.9 Å from its images. Its size is fixed, and its second boundary, whose atoms are held, is 14.8 Å away. The learned potential PET-MAD proposed forms at the boundary from 30 starts. r²SCAN relaxed 3 of those forms, mostly the likeliest to be lowest. The perfect crystal, in a cell of 128 sites, was searched likewise. Throughout, the perfect crystal included, the guest replaces one Rh atom. It may prefer another sort of site, which isn't compared here. A guest beside a vacancy wasn't tried, and a large one may lie lower there. Relaxations ran to 0.015 eV/Å, looser than the program's default, on 4 k-points with a Gaussian smearing of 0.25 eV. Each energy is a single point on 22 k-points, at a smearing of 0.15 eV, with a search for lower electronic states, extrapolated to no smearing. In those the program solves a few k-points and interpolates to the rest, which isn't its default, and the search's trials take a coarser mesh. The other cells' meshes are about as dense. The other methods are such single points on r²SCAN's lowest structures, scaled to their own volume of RhAl: PBEsol (360 eV, lengths × 0.9977) and RPBE (360 eV, lengths × 1.0142). Neighbours are an element's atoms up to 1.25 times as far as its nearest. A segregation energy is a form's energy less that of the guest's lowest form in the perfect crystal, so a negative one means that the boundary binds it. Whether the guest would dissolve or precipitate isn't tested.", "known_errors": "In our tests on 6 cases in conducting compounds, twice the area moved the lowest segregation energy by 0.03 eV on average (3% of the mean size, and at most 0.05 eV), and the change in the work of separation by 0.02 eV on average (2% of the mean size, and at most 0.03 eV). Harder searches on other potentials found a form over 0.05 eV lower, in the bulk or at the boundary, in 1 of 20 random cases, and on the faces in 1 of 20. The wider cells were of NiAl, RuAl and TiN, the searches were in those, ZrN and TaN, and neither had a silicide or an antisite.", "lab_check": "Too few measurements could be compared to pass or fail our segregation energies in conducting compounds. Against the only one, a loosely measured free energy in NiAl, r²SCAN bound the guest too strongly, by 438% of the measured size.", "clean_boundary": {"method": "r²SCAN", "crystal": "CsCl type", "sigma": 3, "disorientation_deg": 60.0, "energy_J_m2": 0.646, "excess_volume_A": 0.18, "work_of_separation_J_m2": 3.93, "roomiest_hole_radius_A": 1.9, "roomiest_hole_radius_in_the_bulk_A": 1.67, "repeat_in_coincidence_cells": 1, "found_by": "A search of 1,212 trials on interatomic potentials, ranked by the learned PET-MAD, varied the grains' slide, the boundary's number of atoms and its repeat, at the crystal's composition. r²SCAN relaxed the lowest candidates, and this is the lowest of those that ended soundly, or the simplest that ties with it."}, "in_the_perfect_crystal": [{"form": "in place of Rh", "r²SCAN": {"site_without_the_guest": {"neighbours": "8 Al at a mean 2.58 Å and 6 Rh at a mean 2.98 Å", "Voronoi_volume_A3": 13.2}, "guest_to_neighbours_A": {"Al": [2.54, 2.54, 2.54, 2.54, 2.54, 2.54, 2.54, 2.54], "Rh": [2.97, 2.97, 2.97, 2.97, 2.97, 2.97]}, "guest_Voronoi_volume_A3": 12.8, "largest_move_of_the_host_A": 0.04, "guest_Bader_charge_e": -1.27}}], "at_the_boundary": [{"form": "in place of Rh, 1.4 Å from the plane", "such_places_per_nm2": 9.2, "r²SCAN": {"site_without_the_guest": {"neighbours": "7 Al at a mean 2.58 Å and 6 Rh at a mean 2.95 Å", "Voronoi_volume_A3": 13.7}, "guest_to_neighbours_A": {"Al": [2.45, 2.5, 2.5, 2.54, 2.56, 2.64, 2.64], "Rh": [2.71, 2.91, 2.91, 2.93, 3.07, 3.08]}, "guest_Voronoi_volume_A3": 13.3, "largest_move_of_the_host_A": 0.06, "guest_Bader_charge_e": -1.16, "segregation_energy_eV": -0.4}}, {"form": "in place of Rh, 2.5 Å from the plane (the tightest site)", "such_places_per_nm2": 9.2, "r²SCAN": {"site_without_the_guest": {"neighbours": "8 Al at a mean 2.58 Å and 6 Rh at a mean 2.98 Å", "Voronoi_volume_A3": 13.3}, "guest_to_neighbours_A": {"Al": [2.53, 2.53, 2.54, 2.55, 2.56, 2.56, 2.58, 2.63], "Rh": [2.92, 2.93, 2.97, 2.97, 3.0, 3.05]}, "guest_Voronoi_volume_A3": 13.0, "largest_move_of_the_host_A": 0.04, "guest_Bader_charge_e": -1.15, "segregation_energy_eV": -0.05}}, {"form": "in place of Rh, on the plane (the roomiest site)", "such_places_per_nm2": 4.6, "r²SCAN": {"site_without_the_guest": {"neighbours": "8 Al at a mean 2.62 Å and 6 Rh at a mean 3.04 Å", "Voronoi_volume_A3": 14.0}, "guest_to_neighbours_A": {"Al": [2.54, 2.57, 2.6, 2.6, 2.64, 2.64, 2.64, 2.64], "Rh": [3.01, 3.01, 3.01, 3.01, 3.03, 3.03]}, "guest_Voronoi_volume_A3": 13.8, "largest_move_of_the_host_A": 0.03, "guest_Bader_charge_e": -1.24, "segregation_energy_eV": -0.03}}], "lowest_form": {"segregation_energy_eV": {"r²SCAN": -0.4, "PBEsol": -0.38, "RPBE": -0.36}, "agreement": "The methods agree on the sign. In r²SCAN, PBEsol and RPBE the boundary binds the guest. They span 0.04 eV, or 10% of the largest."}, "cohesion": {"method": "The cell is parted at the weakest cut that was found for the clean boundary (others may be as weak) by 13 Å of vacuum, with a dipole correction, and relaxed. The change in the work of separation is the guest's energy on the faces less that in its lowest form at the boundary (Rice and Wang's measure), so a positive one strengthens it and a negative one embrittles it. This is ideal brittle parting, with no plasticity, and it matters only as far as the guest gathers there. r²SCAN relaxed 3 of the potential's forms on the faces.", "lab_check": "Too few measurements could be compared to pass or fail our changes to cohesion in conducting compounds. r²SCAN had the right sign for 0 of 2 guests that mechanical tests find to strengthen NiAl's boundaries, or for 2 of 2 with the guest left where the cut finds it. No other compound was checked.", "with_the_guest_in_its_lowest_form_on_or_just_under_either_face": {"form": "in place of Rh, 0.2 Å beneath the outermost plane of a face that ends in Al and Rh", "r²SCAN": {"site_without_the_guest": {"neighbours": "5 Al at a mean 2.50 Å and 3 Rh at a mean 2.93 Å"}, "guest_to_neighbours_A": {"Al": [2.31, 2.41, 2.41, 2.5, 2.66], "Rh": [2.79, 2.82, 2.82]}, "largest_move_of_the_host_A": 0.06, "guest_Bader_charge_e": -1.34, "change_in_work_function_eV": -0.01, "segregation_energy_eV": -0.6}, "change_in_work_of_separation_eV_per_guest": {"r²SCAN": -0.2, "PBEsol": -0.25, "RPBE": -0.15}, "at_this_coverage": {"r²SCAN": {"J_m2": -0.04, "percent_of_the_clean_work": -0.9}}, "agreement": "The methods agree on the sign. In r²SCAN, PBEsol and RPBE it lowers the work of separation of the boundary. They span 0.10 eV, or 40% of the largest."}, "with_the_guest_left_where_that_cut_finds_it": "the same form"}, "structure": {"about": "The lowest form at the boundary, relaxed in r²SCAN, in Å, from the guest outwards. The boundary is normal to z.", "cell": [[8.425, 5.159, 0.0], [-8.425, 5.159, 0.0], [0.0, 0.0, 29.547]], "atoms": "Ni 0.00 0.00 0.00; Al 0.00 -0.82 -2.31; Al 2.08 0.88 -1.06; Al -2.08 0.88 -1.06; Al 0.00 2.54 0.06; Al 0.00 -2.56 0.06; Al -2.09 -0.83 1.38; Al 2.09 -0.83 1.38; Rh 0.00 0.03 2.71; Rh 2.09 -1.69 -1.11; Rh -2.09 -1.69 -1.11; Rh 0.00 1.75 -2.35; Rh -2.12 1.74 1.39; Rh 2.12 1.74 1.39; Al 0.00 -2.56 2.73; Al 0.00 2.60 2.73; Rh 2.10 0.04 -3.55; Rh -2.10 0.04 -3.55; Rh 0.00 -3.40 -2.37; Rh 2.10 3.45 -1.11; Rh -2.10 3.45 -1.11; Rh -4.21 0.03 0.02; Rh 4.21 0.03 0.02; Rh -2.10 -3.43 1.39; Rh 2.10 -3.43 1.39; Al 2.10 0.90 3.86; Al -2.10 0.90 3.86; Rh 2.10 -1.69 3.89; Rh -2.11 -1.69 3.89; Al 2.11 -2.53 -3.54; Al -2.11 -2.53 -3.54; Al 0.00 0.90 -4.77; Al 4.21 -0.83 -2.33; Al 2.10 2.62 -3.54; Al -4.21 -0.83 -2.33; Al -2.11 2.62 -3.54; Al 0.00 4.33 -2.32; Al 4.21 -2.57 0.05; Al -4.21 -2.57 0.05; Rh 4.21 0.04 2.77; Rh -4.21 0.04 2.77; Rh 0.00 -1.67 -4.77; Rh 0.00 -5.14 0.03; Rh 4.21 1.76 -2.38; Rh -4.21 1.76 -2.38; Al 0.00 -0.81 5.10; Rh 0.00 1.77 5.16; Rh 2.10 3.47 3.91; Rh -2.11 3.47 3.91; Al 4.21 -2.56 2.73; Al -4.21 -2.56 2.73; Rh 0.00 -5.12 2.77; Rh 0.00 3.49 -4.77; Rh 0.00 -3.38 5.17; Al 2.10 -0.81 -5.98; Al 0.00 -4.26 -4.77; Al -2.11 -0.81 -5.98; Al 4.21 0.90 -4.77; Al -4.21 0.90 -4.77; Al 6.32 0.89 -1.08; Al -6.32 0.89 -1.08; Al -6.32 -0.84 1.39; Al 6.32 -0.84 1.39; Rh 4.21 -1.67 -4.78; Rh 2.10 1.77 -5.98; Rh -4.22 -1.67 -4.78; Rh -2.11 1.77 -5.98; Al 4.21 -0.81 5.12; Al -4.21 -0.81 5.12; Rh 2.10 0.05 6.34; Rh -2.11 0.05 6.34; Al 0.00 4.35 5.12; Rh 4.21 1.77 5.16; Rh -4.21 1.77 5.16; Al 2.10 -2.52 6.33; Al -2.11 -2.52 6.33; Al 2.10 2.64 6.34; Al -2.11 2.64 6.34; Rh 2.10 -3.39 -5.99; Rh -2.11 -3.39 -5.99; Rh -0.01 0.05 -7.20; Rh 6.32 0.04 -3.55; Rh -6.32 0.04 -3.55; Al 6.32 0.90 3.87; Al -6.32 0.90 3.87; Al 0.00 0.91 7.56; Al -0.01 -2.52 -7.20; Al -0.01 2.64 -7.20; Rh 0.00 -1.66 7.56; Rh 4.21 0.05 -7.20; Rh 0.00 3.50 7.57; Rh -4.22 0.05 -7.20; Al 0.00 -4.24 7.57; Al 4.21 0.92 7.56; Al -4.22 0.92 7.56; Al 4.21 -2.52 -7.20; Al -4.22 -2.52 -7.20; Al 2.10 0.92 -8.43; Al 6.31 -0.81 -5.99; Al -2.11 0.92 -8.43; Al -6.32 -0.81 -5.99; Rh 4.21 -1.66 7.57; Rh -4.22 -1.66 7.57; Rh -0.01 -5.11 -7.20; Rh 2.10 -1.66 -8.42; Rh -2.11 -1.66 -8.42; Rh 6.32 0.05 6.35; Rh -6.32 0.05 6.35; Al 2.10 -0.80 8.78; Al -2.11 -0.80 8.78; Rh 2.10 1.78 8.78; Rh -2.11 1.78 8.78; Rh 2.10 3.50 -8.42; Rh -2.11 3.50 -8.42; Rh 2.10 -3.38 8.78; Rh -2.11 -3.38 8.78; Al -0.01 -0.79 -9.65; Rh -0.01 1.78 -9.60; Rh -0.01 0.06 9.99; Rh -0.01 -3.38 -9.60; Al -0.01 -2.51 9.99; Al -0.01 2.65 9.99; Al 4.20 -0.79 -9.65; Al -4.22 -0.79 -9.65; Al 6.31 0.92 -8.43; Al -6.33 0.92 -8.43; Al -0.01 4.37 -9.65; Rh 4.20 1.78 -9.60; Rh -4.22 1.78 -9.60; Rh 4.21 0.06 9.99; Al 6.31 -0.80 8.78; Rh -4.22 0.06 9.99; Al -6.32 -0.80 8.78; Rh 2.10 0.09 -10.87; Rh -2.11 0.09 -10.87; Al 4.21 -2.51 9.99; Al -4.22 -2.51 9.99; Rh -0.01 -5.10 9.99; Al 2.10 -2.51 -10.89; Al -2.12 -2.51 -10.89; Al 2.10 2.65 -10.89; Al -2.11 2.65 -10.90; Al 2.10 0.92 11.22; Al -2.11 0.92 11.22; Rh 2.10 -1.65 11.21; Rh -2.11 -1.65 11.21; Rh 2.10 3.51 11.21; Rh -2.11 3.51 11.21; Al -0.01 0.96 -12.04; Rh -0.01 -1.64 -12.00; Al -0.01 -0.79 12.44; Rh -0.01 3.52 -12.00; Rh -0.01 1.79 12.39; Rh 6.31 0.09 -10.87; Rh -6.33 0.09 -10.87; Al -0.01 -4.20 -12.04; Al 4.20 0.96 -12.04; Al -4.22 0.96 -12.04; Rh 4.20 -1.64 -12.00; Rh -4.22 -1.64 -12.00; Rh -0.01 -3.37 12.39; Al 6.31 0.93 11.22; Al -6.33 0.93 11.22; Al 4.20 -0.79 12.44; Al -4.22 -0.79 12.44; Al -0.01 4.37 12.44; Rh 4.20 1.79 12.39; Rh -4.22 1.79 12.39; Al 2.10 -0.76 -13.38; Al -2.12 -0.76 -13.38; Rh 2.10 1.82 -13.38; Rh -2.12 1.82 -13.38; Rh 2.10 0.09 13.66; Rh -2.11 0.09 13.66; Rh 2.10 -3.33 -13.38; Rh -2.12 -3.33 -13.38; Al 2.10 -2.50 13.69; Al -2.12 -2.50 13.69; Al 2.10 2.66 13.69; Al -2.11 2.66 13.69; Al -0.01 0.96 -14.72; Al 6.31 -0.76 -13.38; Al -6.33 -0.76 -13.38; Rh -0.01 -1.64 -14.75; Rh 6.31 0.09 13.66; Rh -6.33 0.09 13.66; Rh -0.01 3.52 -14.75; Al -0.01 -4.20 -14.72; Al 4.20 0.96 -14.72; Al -4.22 0.96 -14.72; Rh 4.20 -1.64 -14.75; Rh -4.22 -1.64 -14.75"}, "run_times": ["relaxations with the learned potential PET-MAD, which propose the guest's sites, 3 runs (128 to 192 atoms): 31 to 125 s each on 16 vCPUs (AMD EPYC, Intel Xeon).", "r²SCAN relaxation, 4 runs (128 to 192 atoms): 91 to 764 s each on 8 vCPUs (AMD EPYC, AMD EPYC 9755).", "r²SCAN single point, with a search for lower electronic states, in the DFT code, 3 runs (128 to 192 atoms): 231 to 1,799 s each on 16 vCPUs (AMD EPYC, AMD EPYC 9755).", "PBEsol stresses of the perfect crystal, for its lattice, in the DFT code (2 atoms): 10 s on 16 vCPUs (AMD EPYC).", "PBEsol single point, with a search for lower electronic states, in the DFT code, 4 runs (128 to 192 atoms): 61 to 884 s each on 16 vCPUs (AMD EPYC, Intel Xeon).", "RPBE stresses of the perfect crystal, for its lattice, in the DFT code (2 atoms): 8 s on 16 vCPUs (AMD EPYC).", "RPBE single point, with a search for lower electronic states, in the DFT code, 4 runs (128 to 192 atoms): 130 to 491 s each on 16 vCPUs (AMD EPYC, AMD EPYC 9755, Intel Xeon).", "r²SCAN relaxation, 7 runs (192 atoms): 325 to 1,117 s each on 16 vCPUs (AMD EPYC, Intel Xeon).", "r²SCAN single point, with a search for lower electronic states, in the DFT code, 4 runs (192 atoms): 336 to 644 s each on 32 vCPUs (AMD EPYC, Intel Xeon).", "PBEsol single point, with a search for lower electronic states, in the DFT code, 2 runs (192 atoms): 28 to 29 s each on one H100.", "RPBE single point, with a search for lower electronic states, in the DFT code, 2 runs (192 atoms): 30 to 37 s each on one H100.", "r²SCAN relaxation (192 atoms): 16 s on one H100.", "r²SCAN single point, with a search for lower electronic states, in the DFT code (192 atoms): 78 s on one H100."]}